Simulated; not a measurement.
{"formula": "Mg3MoH6", "space_group": "R-3", "property": "effective masses", "method": {"name": "r²SCAN without spin–orbit coupling or phonons, as the bare bands' conductivity masses, averaged over each edge's carriers at 300 K", "program": "The DFT code and BoltzTraP2 26.3.1", "known_error": "In our tests against HSE06 with spin–orbit coupling, r²SCAN's mean masses were 8% off for the electrons of 12 semiconductors and 13% off for the holes of nine, which were mostly too light."}, "notes": ["A carrier's mass is the harmonic mean over directions.", "The distance to the next band is the least at one k-point, among the states within 0.1 eV of the edge.", "Coordinates of k are in the reciprocal axes of the conventional cell.", "The remaining notes are on the crystal's structure and ground state.", "The gap in r²SCAN is typically 20 to 30% too narrow, by our tests."], "values": {"electron_mass_mₑ": 0.88, "electron_masses_by_direction_mₑ": {"in the ab plane": 0.97, "along c": 0.74}, "electron_density_of_states_mass_mₑ": 1.7, "effective_density_of_conduction_states_at_300_K_per_cm3": 5.3e+19, "conduction_bottom_at": "near k = (0, 0, 0.8)", "distance_to_the_next_conduction_band_eV": 0.14, "hole_mass_mₑ": 0.92, "hole_masses_by_direction_mₑ": {"in the ab plane": 16, "along c": 0.32}, "hole_density_of_states_mass_mₑ": 6.0, "effective_density_of_valence_states_at_300_K_per_cm3": 3.7e+20, "valence_top_at": "zone-boundary point k = (0.5, 0.5, 0)", "distance_to_the_next_valence_band_eV": 0.34}, "structure": {"cell": {"a": 8.248, "c": 9.653}, "sites": [["Mg", "18f", 0.045, 0.2541, 0.2086], ["Mo", "3a", 0, 0, 0], ["Mo", "3b", 0, 0, 0.5], ["H", "18f", 0.0296, 0.2094, 0.408], ["H", "18f", 0.0388, 0.2016, 0.8955]], "relaxed_in": "r²SCAN", "starting_structure": "a calculated one from the Alexandria database"}, "ground_state": {"method": "r²SCAN", "program": "dft", "energy_above_hull_meV_per_atom": 62, "magnetic_order": "none"}, "run_times": {"this_property": ["r²SCAN single point with band energies (20 atoms, 54 k-points, bands at 46 k-points): 14 s on 4 vCPUs (Intel Xeon).", "r²SCAN single point with band energies, 5 runs (20 atoms, 54 k-points): from 6 s (bands at 266 k-points) to 18 s (bands at 320 k-points) on 16 vCPUs (Intel Xeon), summing to 56 s.", "BoltzTraP2, band interpolation and Boltzmann transport (20 atoms, 5 bands, 825 irreducible k-points): 29 s on 4 vCPUs (AMD EPYC).", "Together these used 18 vCPU-minutes."]}}